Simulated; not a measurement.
{"formula": "ZrMnRh2", "space_group": "Fm-3m", "property": "Bader charges", "method": {"name": "r²SCAN, with Bader's analysis of the density", "program": "our DFT code", "known_error": "In our tests on over 100 crystals, our DFT code's and VASP's mean charges of an element differed by 0.01 e in the median, and by about 0.3 e at most, in perchlorates, where our DFT code's match a calculation with all the electrons."}, "notes": ["A Bader charge is not an oxidation state: in a salt it's usually smaller, and in an alloy it also counts how the atoms share the space.", "Our own script averages the atoms' charges, and gives any maximum of the density on a bond between two like atoms of a non-metal or metalloid to those atoms.", "Electrons between the atoms, as in an electride, count as an atom's unless the density has a maximum there.", "The remaining notes are on the crystal's structure and ground state.", "r²SCAN can give a metal moments that are too large, or that the real one lacks, and can choose the wrong order."], "values": {"mean_charges_e": {"Zr": 1.71, "Mn": 0.68, "Rh": -1.19}, "mean_basin_volumes_Å3": {"Zr": 12.4, "Mn": 11.8, "Rh": 19.7}}, "structure": {"cell": {"a": 6.335}, "sites": [["Zr", "4a", 0, 0, 0], ["Mn", "4b", 0.5, 0.5, 0.5], ["Rh", "8c", 0.25, 0.25, 0.25]], "relaxed_in": "r²SCAN", "starting_structure": "a calculated one from the Open Quantum Materials Database"}, "ground_state": {"method": "r²SCAN", "program": "our DFT code", "energy_above_hull_meV_per_atom": 0, "magnetic_order": "ferromagnetic"}, "run_times": {"this_property": ["Our DFT code, r²SCAN single point with Bader charges (4 atoms, 15×15×15 k-mesh, spin-polarised): 29 s on 4 vCPUs (AMD EPYC)."]}}